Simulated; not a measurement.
{"material": "amorphous Ca₀.₈Hf₀.₂O₁.₂ on GaN", "family": "amorphous insulators on GaN and silicon carbide", "design": {"channel": "GaN", "host": "Ca", "guest": "Hf", "share": 0.2, "nitrogen": 0}, "what": "one cell of amorphous Ca₀.₈Hf₀.₂O₁.₂", "formula": "Ca40Hf10O60", "method": "Quenched from the melt with the learned potential PET-MAD, which also gave the vibrations, and relaxed with its cell in r²SCAN (our DFT code). The gap with vibrations is from one snapshot, so its difference from the gap at rest is noisy. A gap is at Γ. It passes over one filled level for every 20 anions, and up to as many empty ones that are spread over fewer than ten atoms. Our DFT code is version 0.2.0, and VASP is version 6.6.1, in our patched build r10. PET-MAD gives forces in two ways, as the gradient of its energy and by a quicker direct prediction, which needn't agree with it. This cell was quenched with the gradient, and the glasses in the method's own check against measurements with the direct forces. The optical permittivity is from r²SCAN in VASP.", "check_against_measurements": {"summary": "Barriers for holes were compared with 18 photoemission values from three groups, mostly of simple oxides on GaN. A change of insulator within one group's values was 0.63 eV off, against 1.03 eV for predicting no change, but among the metal oxides alone it was hardly better than predicting no change. Barriers for electrons failed the same check (1.6 eV off, no better than no change), and oxynitrides, the interface's own dipole and the other properties are unchecked.", "properties": {"barrier for holes": {"bar": "missed, with an error in a change of 0.63 eV, where 0.5 was allowed and predicting no change gives 1.03", "least_change_taken_as_resolved": "0.65 eV"}}, "failed": {"barrier for electrons": "an error in a change of 1.63 eV, against a bar of 0.50 and 1.60 for predicting no change"}}, "known_limit": "Against 12 measured cases on GaN and SiC, ten of this method's conduction edges were within about 0.8 eV, as often high as low. MgO's was about 3 eV too low, and that of an oxide of Al and Ti 1.5 eV too high. So a change in the barrier for electrons between insulators was no better than predicting none.", "caveats": ["By our own rule, a cell is partly crystallised if its cations' strongest Bragg peak is over half a perfect crystal's. Glassy ones have 0.15 to 0.4 of it, and some lie between.", "The hybrid's gaps of these glasses can miss those of real films by about 2 eV either way. Silica's is 9.9 eV against a measured 8.9 (Afanas'ev and Stesmans, 2000), and MgO's barriers on GaN are 2.3 eV for holes and 0.1 for electrons, against a measured 1.2 and 2.8 (Supardan and colleagues, 2019)."], "quench_ps": 13.8, "partly_crystallised": false, "density_g_cm3": 4.198, "optical_permittivity_zz": 3.321, "gap_ev": {"r2scan": 3.371, "hse06": 4.344, "dielectric_dependent_pbe0": 5.512, "dielectric_dependent_pbe0_with_vibrations": 5.214}, "cations": {"Ca": {"anions_around": 5.325, "median_bond_angstrom": 2.328}, "Hf": {"anions_around": 5.5, "median_bond_angstrom": 2.06}}, "largest_force_left_ev_angstrom": 0.023, "structure_from_learned_potential": {"lattice_angstrom": [[12.007, 0.0, 0.0], [0.0, 12.007, 0.0], [0.0, 0.0, 12.007]], "sites_fractional": [["O", 0.3772, 0.5622, 0.6535], ["Ca", 0.2245, 0.8663, 0.9466], ["O", 0.5132, 0.5063, 0.0665], ["O", 0.8531, 0.4494, 0.4483], ["O", 0.7318, 0.7264, 0.6106], ["Ca", 0.4781, 0.9121, 0.468], ["Ca", 0.4914, 0.3984, 0.6709], ["Ca", 0.6675, 0.9638, 0.9066], ["Ca", 0.7861, 0.8719, 0.5047], ["O", 0.3754, 0.9707, 0.307], ["Ca", 0.7237, 0.0978, 0.3689], ["O", 0.005, 0.1841, 0.0897], ["O", 0.1524, 0.1377, 0.2651], ["O", 0.8119, 0.8333, 0.8857], ["O", 0.3467, 0.6654, 0.3646], ["Hf", 0.3636, 0.6779, 0.7776], ["Ca", 0.4749, 0.3301, 0.4196], ["O", 0.823, 0.3451, 0.6664], ["Hf", 0.724, 0.3517, 0.5343], ["O", 0.5883, 0.2632, 0.5715], ["Ca", 0.2891, 0.1717, 0.6558], ["Ca", 0.2589, 0.5076, 0.3399], ["Ca", 0.9432, 0.8142, 0.2667], ["O", 0.2799, 0.7692, 0.0962], ["O", 0.2299, 0.0303, 0.0599], ["O", 0.9172, 0.3467, 0.9396], ["Hf", 0.6018, 0.4738, 0.9309], ["Ca", 0.813, 0.2211, 0.8075], ["O", 0.9691, 0.632, 0.7013], ["O", 0.5597, 0.735, 0.4393], ["Ca", 0.3233, 0.136, 0.9307], ["Ca", 0.1742, 0.2621, 0.438], ["O", 0.3443, 0.3238, 0.555], ["O", 0.5071, 0.7433, 0.1807], ["O", 0.0969, 0.9164, 0.2533], ["Ca", 0.0686, 0.2912, 0.8166], ["O", 0.2599, 0.2689, 0.8211], ["Ca", 0.5607, 0.6634, 0.6075], ["O", 0.4977, 0.0471, 0.8574], ["O", 0.8635, 0.7205, 0.1154], ["Ca", 0.3346, 0.1357, 0.221], ["O", 0.2571, 0.6294, 0.9027], ["O", 0.7936, 0.9228, 0.2985], ["O", 0.2632, 0.9955, 0.7944], ["Ca", 0.9037, 0.9676, 0.7717], ["Ca", 0.1434, 0.9317, 0.6506], ["Ca", 0.7485, 0.6146, 0.45], ["Ca", 0.7954, 0.0181, 0.1332], ["O", 0.3092, 0.3078, 0.3028], ["O", 0.4878, 0.5848, 0.85], ["O", 0.6294, 0.9379, 0.0898], ["Ca", 0.0218, 0.7413, 0.5506], ["O", 0.4246, 0.0291, 0.6195], ["Ca", 0.9671, 0.454, 0.6153], ["Ca", 0.6958, 0.7815, 0.1882], ["O", 0.0348, 0.3488, 0.3356], ["O", 0.2048, 0.726, 0.7103], ["Hf", 0.8492, 0.2661, 0.0662], ["Hf", 0.9352, 0.7975, 0.9854], ["O", 0.9754, 0.138, 0.7683], ["O", 0.1402, 0.5511, 0.4961], ["Hf", 0.4121, 0.9417, 0.7603], ["Hf", 0.0875, 0.0418, 0.1421], ["Ca", 0.6041, 0.0949, 0.6415], ["Ca", 0.2848, 0.4355, 0.8991], ["O", 0.9565, 0.9156, 0.6023], ["O", 0.1303, 0.6178, 0.2511], ["O", 0.9084, 0.706, 0.4131], ["O", 0.8427, 0.2109, 0.4648], ["O", 0.6907, 0.3591, 0.0351], ["Ca", 0.446, 0.9094, 0.14], ["O", 0.641, 0.9935, 0.4933], ["Ca", 0.2218, 0.4441, 0.6287], ["Ca", 0.0019, 0.5471, 0.3584], ["O", 0.6284, 0.4888, 0.5601], ["O", 0.1613, 0.0953, 0.5422], ["Ca", 0.1945, 0.9927, 0.3939], ["O", 0.1269, 0.4807, 0.7913], ["O", 0.7345, 0.5646, 0.9017], ["O", 0.0868, 0.3129, 0.6108], ["Hf", 0.0932, 0.6441, 0.8105], ["Ca", 0.9811, 0.1562, 0.5864], ["O", 0.6729, 0.6105, 0.278], ["O", 0.7379, 0.0536, 0.7593], ["Ca", 0.3973, 0.3829, 0.1488], ["O", 0.4719, 0.4778, 0.302], ["Ca", 0.8689, 0.5245, 0.0224], ["O", 0.2326, 0.4331, 0.0777], ["O", 0.8204, 0.1853, 0.2256], ["O", 0.1802, 0.8358, 0.4879], ["O", 0.4249, 0.2095, 0.0749], ["O", 0.4031, 0.8146, 0.8831], ["Ca", 0.6566, 0.4411, 0.2103], ["Ca", 0.2294, 0.7786, 0.2741], ["Ca", 0.2807, 0.6927, 0.5349], ["Ca", 0.7997, 0.678, 0.7684], ["O", 0.0572, 0.8242, 0.8649], ["Ca", 0.1197, 0.311, 0.1749], ["O", 0.7629, 0.1423, 0.989], ["Hf", 0.8696, 0.3138, 0.3316], ["O", 0.4285, 0.7948, 0.6624], ["O", 0.009, 0.6361, 0.9614], ["Hf", 0.5069, 0.6441, 0.3123], ["Ca", 0.5813, 0.2076, 0.9737], ["Ca", 0.1645, 0.6101, 0.0749], ["O", 0.963, 0.9379, 0.0715], ["O", 0.6835, 0.3255, 0.3595], ["Ca", 0.4275, 0.6732, 0.0252], ["O", 0.8619, 0.4042, 0.1805], ["O", 0.5496, 0.3434, 0.8419]]}, "structure_after_r2scan": {"lattice_angstrom": [[11.888, 0.199, 0.021], [0.199, 11.895, -0.007], [0.021, -0.007, 12.167]], "sites_fractional": [["O", 0.38, 0.5595, 0.6576], ["Ca", 0.2214, 0.8692, 0.9471], ["O", 0.4689, 0.4917, 0.0243], ["O", 0.8489, 0.4525, 0.4337], ["O", 0.7228, 0.7349, 0.6158], ["Ca", 0.4823, 0.9127, 0.4761], ["Ca", 0.4974, 0.3911, 0.6683], ["Ca", 0.67, 0.9716, 0.9108], ["Ca", 0.801, 0.8735, 0.5163], ["O", 0.3843, 0.9735, 0.3107], ["Ca", 0.7289, 0.1012, 0.3749], ["O", 0.006, 0.1817, 0.0857], ["O", 0.1555, 0.1406, 0.2613], ["O", 0.8119, 0.8352, 0.8946], ["O", 0.3308, 0.6259, 0.34], ["Hf", 0.3583, 0.6813, 0.776], ["Ca", 0.4734, 0.3288, 0.419], ["O", 0.8414, 0.3371, 0.6522], ["Hf", 0.7312, 0.3508, 0.5305], ["O", 0.6005, 0.2589, 0.5675], ["Ca", 0.2837, 0.172, 0.6616], ["Ca", 0.1857, 0.5084, 0.3412], ["Ca", 0.9489, 0.8251, 0.2712], ["O", 0.2755, 0.771, 0.0991], ["O", 0.2357, 0.0266, 0.0633], ["O", 0.9128, 0.3408, 0.9351], ["Hf", 0.6, 0.4787, 0.9199], ["Ca", 0.8106, 0.2259, 0.803], ["O", 0.9691, 0.6307, 0.6977], ["O", 0.5182, 0.7123, 0.4536], ["Ca", 0.3215, 0.136, 0.9344], ["Ca", 0.1838, 0.2603, 0.441], ["O", 0.3518, 0.3177, 0.561], ["O", 0.5047, 0.7332, 0.1838], ["O", 0.1009, 0.922, 0.2599], ["Ca", 0.0679, 0.2987, 0.8141], ["O", 0.2652, 0.2742, 0.8263], ["Ca", 0.5594, 0.6574, 0.6291], ["O", 0.4973, 0.0525, 0.8594], ["O", 0.8641, 0.7139, 0.1292], ["Ca", 0.3399, 0.1391, 0.2207], ["O", 0.2574, 0.6355, 0.9051], ["O", 0.7903, 0.9296, 0.2965], ["O", 0.2619, 0.9989, 0.7944], ["Ca", 0.9175, 0.9662, 0.779], ["Ca", 0.1571, 0.9204, 0.6395], ["Ca", 0.7387, 0.6208, 0.4644], ["Ca", 0.7901, 0.019, 0.1359], ["O", 0.3168, 0.3048, 0.3103], ["O", 0.5043, 0.5992, 0.8311], ["O", 0.625, 0.9361, 0.0921], ["Ca", 0.0376, 0.7239, 0.5386], ["O", 0.4277, 0.0299, 0.6245], ["Ca", 0.9788, 0.4581, 0.5864], ["Ca", 0.6927, 0.7845, 0.1975], ["O", 0.046, 0.3583, 0.3378], ["O", 0.2002, 0.7247, 0.7051], ["Hf", 0.8478, 0.2635, 0.0643], ["Hf", 0.932, 0.7927, 0.9948], ["O", 0.9805, 0.1396, 0.7726], ["O", 0.1429, 0.5539, 0.512], ["Hf", 0.4139, 0.944, 0.7648], ["Hf", 0.0915, 0.0409, 0.1445], ["Ca", 0.6072, 0.092, 0.6448], ["Ca", 0.2865, 0.4372, 0.9174], ["O", 0.9696, 0.9066, 0.6097], ["O", 0.0861, 0.6439, 0.2489], ["O", 0.8932, 0.717, 0.4163], ["O", 0.8665, 0.2039, 0.4566], ["O", 0.6898, 0.3725, 0.0392], ["Ca", 0.4402, 0.9057, 0.1433], ["O", 0.6473, 0.9917, 0.4963], ["Ca", 0.2297, 0.4431, 0.6396], ["Ca", 0.913, 0.5791, 0.2813], ["O", 0.6345, 0.4876, 0.5657], ["O", 0.1672, 0.091, 0.5407], ["Ca", 0.2039, 0.9934, 0.3922], ["O", 0.1331, 0.4827, 0.8002], ["O", 0.7334, 0.5707, 0.8986], ["O", 0.0991, 0.3117, 0.6138], ["Hf", 0.09, 0.6452, 0.8088], ["Ca", 0.9887, 0.1588, 0.5936], ["O", 0.6806, 0.6124, 0.2884], ["O", 0.7449, 0.0526, 0.7608], ["Ca", 0.3887, 0.3924, 0.1587], ["O", 0.5009, 0.4638, 0.2894], ["Ca", 0.8676, 0.5136, 0.0068], ["O", 0.2156, 0.4412, 0.0924], ["O", 0.8233, 0.1885, 0.2216], ["O", 0.1979, 0.826, 0.4751], ["O", 0.417, 0.2197, 0.0728], ["O", 0.4005, 0.8172, 0.8843], ["Ca", 0.6707, 0.4349, 0.2199], ["Ca", 0.2255, 0.7731, 0.2768], ["Ca", 0.3061, 0.6793, 0.5213], ["Ca", 0.801, 0.6854, 0.7696], ["O", 0.0537, 0.8213, 0.8765], ["Ca", 0.1124, 0.3105, 0.1714], ["O", 0.7571, 0.1447, 0.9905], ["Hf", 0.8826, 0.3098, 0.332], ["O", 0.4228, 0.7978, 0.6659], ["O", 0.0024, 0.6317, 0.9591], ["Hf", 0.4998, 0.6307, 0.3125], ["Ca", 0.5758, 0.2188, 0.9744], ["Ca", 0.1563, 0.6197, 0.078], ["O", 0.9639, 0.9321, 0.0823], ["O", 0.6938, 0.3143, 0.3625], ["Ca", 0.424, 0.6777, 0.0204], ["O", 0.8748, 0.407, 0.1778], ["O", 0.5797, 0.3431, 0.8302]]}, "run_times": ["r²SCAN and HSE06 on the channel's crystal in our DFT code (4 atoms): 11 s on 16 vCPUs (Intel Xeon).", "melt and quench of the insulator on the channel with PET-MAD, 10 runs (287 atoms): 629 to 2,311 s each on 16 vCPUs (AMD EPYC, Intel Xeon).", "r²SCAN relaxation of the stack in our DFT code, 10 runs (377 atoms): 457 to 1,131 s each on 16 vCPUs (AMD EPYC, Intel Xeon).", "melt, quench and vibrations of the glass with PET-MAD, on its energy's gradient, 6 runs (110 atoms): 3,279 to 3,488 s each on 4 vCPUs (AMD EPYC).", "r²SCAN relaxation of the glass in our DFT code, 6 runs (110 atoms): 111 to 725 s each on 16 vCPUs (AMD EPYC).", "levels of the glass in our DFT code, once with HSE06 and twice with dielectric-dependent PBE0, 6 runs (110 atoms): 353 to 1,319 s each on 16 vCPUs (AMD EPYC, Intel Xeon)."]}